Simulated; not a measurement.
{"formula": "C34H26Co2N8O10", "space_group": "P-1", "property": "magnetic ground state among collinear orders", "method": {"name": "r²SCAN+rVV10", "program": "dft", "known_error": "On insulators without a U in our tests, it told rightly whether a magnet has a net moment or is an antiferromagnet in 124 of 135, missed measured ordered moments by 0.4 μB on average, and gave an order to 9 of 22 that really have none. Its competing phases and elements may have used any of our builds. Put on one zero, their energies agreed within 0.13 meV per atom in nine of ten, but about one magnetic run in fifty ended in another state."}, "notes": ["The formula unit of a net moment is CoC₁₇O₅N₄H₁₃.", "The moments are spins alone, and a site's is that within a sphere whose radius is about 0.4 of its atom's shortest bond.", "A label such as O2 counts that element's sites, in the structure's order.", "Without a U, the gap in r²SCAN+rVV10 of a compound with moments on an open d shell can be several times too narrow."], "caution": "Some of these results are doubtful; see the notes after them.", "values": {"magnetic_order": "antiferromagnetic", "kind_of_order_is_decided_in_this_method": false, "net_moment_μB_per_formula_unit": 0.0, "site_moments_μB": {"Co": [2.41, -2.41], "O2": [0.04, -0.04], "O4": [0.05, -0.05]}, "list_of_orders": [{"order": "the ground state's order (spins opposed in all of the Co–Co pairs at 5.56 Å, all at 5.60 Å, all at 7.21 Å and all at 8.97 Å)", "energy_meV_per_magnetic_atom": -0.2}, {"order": "spins opposed in all of the Co–Co pairs at 5.56 Å, none at 5.60 Å, none at 7.21 Å and all at 8.97 Å", "energy_meV_per_magnetic_atom": -0.2}, {"order": "spins opposed in all of the Co–Co pairs at 5.56 Å, all at 5.60 Å, all at 7.21 Å and none at 8.97 Å", "energy_meV_per_magnetic_atom": -0.2}, {"order": "spins opposed in all of the Co–Co pairs at 5.56 Å, none at 5.60 Å, none at 7.21 Å and none at 8.97 Å", "energy_meV_per_magnetic_atom": -0.2}, {"order": "parallel spins", "energy_meV_per_magnetic_atom": 0}]}, "structure": {"cell": {"a": 9.479, "b": 10.021, "c": 10.424, "alpha": 63.4, "beta": 70.26, "gamma": 85.24}, "sites": [["Co", "2i", 0.1117, 0.4955, 0.2186], ["C", "2i", 0.0775, 0.1675, 0.3078], ["C", "2i", 0.0789, 0.7995, 0.9897], ["C", "2i", 0.1543, 0.0598, 0.2746], ["C", "2i", 0.1511, 0.9093, 0.8479], ["C", "2i", 0.1911, 0.5773, 0.5751], ["C", "2i", 0.2716, 0.2824, 0.105], ["C", "2i", 0.2899, 0.7163, 0.9018], ["C", "2i", 0.3389, 0.5062, 0.3068], ["C", "2i", 0.3496, 0.5347, 0.5326], ["C", "2i", 0.3599, 0.0564, 0.5339], ["C", "2i", 0.3893, 0.0656, 0.0718], ["C", "2i", 0.3943, 0.9288, 0.645], ["C", "2i", 0.4203, 0.507, 0.4064], ["C", "2i", 0.4302, 0.5266, 0.6247], ["C", "2i", 0.4305, 0.9262, 0.1585], ["C", "2i", 0.4574, 0.1391, 0.9144], ["C", "2i", 0.4656, 0.1271, 0.3892], ["O", "2i", 0.0519, 0.2251, 0.6514], ["O", "2i", 0.1012, 0.4758, 0.6987], ["O", "2i", 0.1592, 0.7045, 0.5003], ["O", "2i", 0.1957, 0.5055, 0.359], ["O", "2i", 0.4084, 0.5029, 0.1832], ["N", "2i", 0.152, 0.3059, 0.202], ["N", "2i", 0.1662, 0.6797, 0.0222], ["N", "2i", 0.2763, 0.1339, 0.1455], ["N", "2i", 0.2852, 0.8552, 0.7923], ["H", "2i", 0.0283, 0.2022, 0.929], ["H", "2i", 0.0258, 0.8419, 0.6025], ["H", "2i", 0.0109, 0.7332, 0.4123], ["H", "2i", 0.0865, 0.3113, 0.655], ["H", "2i", 0.1184, 1.0179, 0.7829], ["H", "2i", 0.1332, 0.9404, 0.3258], ["H", "2i", 0.2519, 0.1023, 0.5581], ["H", "2i", 0.3592, 0.3653, 0.012], ["H", "2i", 0.3824, 0.6469, 0.8917], ["H", "2i", 0.3768, 0.548, 0.7227], ["H", "2i", 0.3765, 0.8699, 0.2812], ["H", "2i", 0.4213, 0.2458, 0.8485], ["H", "2i", 0.4367, 0.2261, 0.3044]], "relaxed_in": "r²SCAN+rVV10", "starting_structure": "a measured one from the Crystallography Open Database"}, "ground_state": {"method": "r²SCAN+rVV10", "program": "dft", "energy_above_hull_meV_per_atom": 210}, "notes_on_the_results": {"notes": ["By their coarse meshes of k-points, the list's energies can be several meV off.", "The lowest orders that were compared lie within 1 meV per magnetic atom of each other, so in this method the crystal would order only below about 10 K, if at all, unless other pairs of spins couple more strongly.", "The magnetic order is undecided, since the lowest states are too close to rank with confidence. One of them has a net moment of 3.0 μB per formula unit, and the values are for another. Spins are opposed in all of the Co–Co pairs at 5.56 Å and in all at 5.60 Å. The spins form alternating (001) layers, 3.8 to 4.9 Å apart.", "This is the lowest state found from 17 collinear starts. The list's distances and energies, per Co, are from rougher runs with fewer k-points, on the structure relaxed from parallel spins. With the full k-points, and relaxed only where that promised a gain, this state lies 0.2 meV per Co below parallel spins. Relaxing this order promised next to no gain, so its structure is the one to which the parallel start relaxed. The gap depends on the order: in r²SCAN+rVV10 and on the same k-points, another state, with a net moment of 3.0 μB per formula unit, has a gap that is 0.10 eV narrower. The list leaves out further states, from −0.1 up."]}}